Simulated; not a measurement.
{"material": "amorphous Mg₀.₆B₀.₄O₁.₂ on GaN", "family": "amorphous insulators on GaN and silicon carbide", "design": {"channel": "GaN", "host": "Mg", "guest": "B", "share": 0.4, "nitrogen": 0}, "what": "one cell of amorphous Mg₀.₆B₀.₄O₁.₂", "formula": "Mg36B24O72", "method": "Quenched from the melt with the learned potential PET-MAD, which also gave the vibrations, and relaxed with its cell in r²SCAN (our DFT code). The gap with vibrations is from one snapshot, so its difference from the gap at rest is noisy. A gap is at Γ. It passes over one filled level for every 20 anions, and up to as many empty ones that are spread over fewer than ten atoms. The optical permittivity is from r²SCAN in VASP.", "check_against_measurements": {"summary": "Barriers for holes were compared with 18 photoemission values from three groups, mostly of simple oxides on GaN. A change of insulator within one group's values was 0.63 eV off, against 1.03 eV for predicting no change, but among the metal oxides alone it was hardly better than predicting no change. Barriers for electrons failed the same check (1.6 eV off, no better than no change), and oxynitrides, the interface's own dipole and the other properties are unchecked.", "properties": {"barrier for holes": {"bar": "missed, with an error in a change of 0.63 eV, where 0.5 was allowed and predicting no change gives 1.03", "least_change_taken_as_resolved": "0.65 eV"}}, "failed": {"barrier for electrons": "an error in a change of 1.63 eV, against a bar of 0.50 and 1.60 for predicting no change"}}, "known_limit": "Against 12 measured cases on GaN and SiC, ten of this method's conduction edges were within about 0.8 eV, as often high as low. MgO's was about 3 eV too low, and that of an oxide of Al and Ti 1.5 eV too high. So a change in the barrier for electrons between insulators was no better than predicting none.", "caveats": ["By our own rule, a cell is partly crystallised if its cations' strongest Bragg peak is over half a perfect crystal's. Glassy ones have 0.15 to 0.4 of it, and some lie between.", "The hybrid's gaps of these glasses can miss those of real films by about 2 eV either way. Silica's is 9.9 eV against a measured 8.9 (Afanas'ev and Stesmans, 2000), and MgO's barriers on GaN are 2.3 eV for holes and 0.1 for electrons, against a measured 1.2 and 2.8 (Supardan and colleagues, 2019)."], "quench_ps": 14.4, "partly_crystallised": false, "density_g_cm3": 2.544, "optical_permittivity_zz": 2.506, "gap_ev": {"r2scan": 4.312, "hse06": 5.462, "dielectric_dependent_pbe0": 7.695, "dielectric_dependent_pbe0_with_vibrations": 7.195}, "cations": {"B": {"anions_around": 3.125, "median_bond_angstrom": 1.382}, "Mg": {"anions_around": 4.972, "median_bond_angstrom": 2.043}}, "largest_force_left_ev_angstrom": 0.023, "structure_from_learned_potential": {"lattice_angstrom": [[11.434, 0.0, 0.0], [0.0, 11.434, 0.0], [0.0, 0.0, 11.434]], "sites_fractional": [["Mg", 0.5392, 0.1148, 0.1386], ["O", 0.3495, 0.598, 0.4016], ["B", 0.6857, 0.9826, 0.9431], ["O", 0.4344, 0.7308, 0.2223], ["O", 0.567, 0.994, 0.5762], ["O", 0.5613, 0.1909, 0.5026], ["Mg", 0.056, 0.1442, 0.8682], ["O", 0.7594, 0.3608, 0.4312], ["O", 0.1134, 0.7812, 0.1294], ["B", 0.0554, 0.0413, 0.1022], ["Mg", 0.1899, 0.8915, 0.2537], ["O", 0.9037, 0.815, 0.1254], ["B", 0.2915, 0.0376, 0.7763], ["Mg", 0.2466, 0.1721, 0.1828], ["Mg", 0.3085, 0.2575, 0.9096], ["B", 0.9766, 0.6539, 0.8105], ["B", 0.3177, 0.8606, 0.6436], ["O", 0.4175, 0.9451, 0.04], ["O", 0.5657, 0.2639, 0.2127], ["Mg", 0.5316, 0.8529, 0.1327], ["O", 0.3839, 0.711, 0.0196], ["B", 0.1186, 0.3769, 0.231], ["B", 0.3725, 0.6812, 0.1303], ["B", 0.4114, 0.0319, 0.9629], ["B", 0.051, 0.7308, 0.373], ["O", 0.0373, 0.051, 0.4472], ["O", 0.1327, 0.4647, 0.3095], ["Mg", 0.384, 0.8235, 0.893], ["O", 0.7091, 0.6383, 0.8938], ["O", 0.9109, 0.7005, 0.7121], ["O", 0.313, 0.5763, 0.1507], ["B", 0.0969, 0.2833, 0.6371], ["O", 0.5593, 0.6073, 0.4791], ["O", 0.0283, 0.8829, 0.5706], ["Mg", 0.8241, 0.965, 0.099], ["O", 0.8937, 0.2281, 0.351], ["O", 0.4427, 0.1387, 0.6645], ["O", 0.0577, 0.3158, 0.5295], ["O", 0.1864, 0.5639, 0.5245], ["Mg", 0.8316, 0.7066, 0.3611], ["B", 0.4645, 0.4313, 0.7881], ["Mg", 0.7289, 0.9831, 0.5096], ["Mg", 0.4744, 0.649, 0.7453], ["O", 0.6908, 0.2284, 0.7595], ["O", 0.9631, 0.7354, 0.9078], ["Mg", 0.5377, 0.1654, 0.8136], ["Mg", 0.1029, 0.7063, 0.5939], ["Mg", 0.1829, 0.3974, 0.4587], ["O", 0.0416, 0.188, 0.684], ["O", 0.6283, 0.0173, 0.8443], ["O", 0.9909, 0.6871, 0.2614], ["O", 0.2702, 0.8009, 0.5528], ["O", 0.4411, 0.1462, 0.9806], ["O", 0.1409, 0.0385, 0.1902], ["Mg", 0.3706, 0.7766, 0.4042], ["B", 0.5216, 0.1045, 0.579], ["Mg", 0.5952, 0.8768, 0.7126], ["O", 0.2233, 0.4235, 0.9382], ["O", 0.5575, 0.4656, 0.1357], ["O", 0.4339, 0.3164, 0.8075], ["O", 0.3466, 0.3401, 0.4804], ["Mg", 0.1107, 0.4526, 0.8074], ["O", 0.8247, 0.528, 0.0801], ["Mg", 0.9445, 0.1879, 0.5132], ["O", 0.7308, 0.4172, 0.6913], ["Mg", 0.9007, 0.4227, 0.9599], ["B", 0.8056, 0.4995, 0.1966], ["Mg", 0.465, 0.2538, 0.3766], ["O", 0.1111, 0.6444, 0.7646], ["Mg", 0.7943, 0.0693, 0.7316], ["Mg", 0.8209, 0.6986, 0.0202], ["O", 0.1857, 0.3449, 0.6918], ["O", 0.4145, 0.8242, 0.7008], ["B", 0.4159, 0.0073, 0.2896], ["O", 0.0597, 0.8616, 0.3635], ["O", 0.2033, 0.2433, 0.0392], ["O", 0.0391, 0.3198, 0.9296], ["O", 0.4525, 0.4762, 0.6779], ["O", 0.3833, 0.125, 0.2729], ["O", 0.2092, 0.8019, 0.8644], ["O", 0.8024, 0.8607, 0.4212], ["O", 0.9465, 0.0719, 0.1415], ["Mg", 0.3432, 0.5457, 0.9639], ["O", 0.7821, 0.9106, 0.9374], ["B", 0.6305, 0.7237, 0.9353], ["B", 0.0003, 0.7675, 0.1706], ["B", 0.5581, 0.3803, 0.2195], ["Mg", 0.7053, 0.27, 0.572], ["O", 0.1002, 0.4167, 0.1153], ["O", 0.1332, 0.2649, 0.2672], ["O", 0.6618, 0.0199, 0.0572], ["O", 0.6448, 0.7488, 0.0519], ["O", 0.7604, 0.5801, 0.2719], ["B", 0.2118, 0.6941, 0.8154], ["Mg", 0.6834, 0.5064, 0.4043], ["O", 0.2551, 0.9661, 0.6829], ["B", 0.8275, 0.3239, 0.3398], ["O", 0.6244, 0.6836, 0.6645], ["O", 0.8306, 0.3862, 0.2318], ["B", 0.2337, 0.6118, 0.4301], ["O", 0.7667, 0.8998, 0.6721], ["O", 0.8015, 0.1279, 0.5718], ["O", 0.55, 0.7725, 0.8632], ["B", 0.0365, 0.933, 0.4611], ["Mg", 0.8756, 0.8596, 0.8021], ["O", 0.0815, 0.013, 0.9913], ["O", 0.9556, 0.0135, 0.7911], ["B", 0.6449, 0.6475, 0.5535], ["O", 0.5305, 0.4241, 0.3352], ["O", 0.7588, 0.6342, 0.5166], ["Mg", 0.7739, 0.5838, 0.7303], ["O", 0.3113, 0.6311, 0.8119], ["O", 0.4967, 0.5036, 0.8796], ["Mg", 0.3516, 0.2889, 0.6464], ["Mg", 0.4333, 0.4882, 0.5077], ["Mg", 0.017, 0.136, 0.2887], ["Mg", 0.4525, 0.5587, 0.2637], ["Mg", 0.0828, 0.8455, 0.9652], ["O", 0.2308, 0.1321, 0.8084], ["Mg", 0.1464, 0.591, 0.1986], ["O", 0.987, 0.6894, 0.4648], ["B", 0.7232, 0.343, 0.7853], ["O", 0.9503, 0.5334, 0.835], ["O", 0.744, 0.3782, 0.8989], ["Mg", 0.8618, 0.789, 0.5688], ["B", 0.1405, 0.3475, 0.009], ["O", 0.5257, 0.9781, 0.2548], ["O", 0.1782, 0.695, 0.3557], ["O", 0.3785, 0.995, 0.8497], ["Mg", 0.0729, 0.0181, 0.6656], ["O", 0.3362, 0.9269, 0.3312], ["Mg", 0.6451, 0.4917, 0.9851]]}, "structure_after_r2scan": {"lattice_angstrom": [[11.459, 0.163, 0.012], [0.163, 11.2, -0.102], [0.012, -0.102, 11.631]], "sites_fractional": [["Mg", 0.5375, 0.108, 0.134], ["O", 0.3485, 0.6045, 0.3931], ["B", 0.6869, 0.9841, 0.9371], ["O", 0.4475, 0.7205, 0.2197], ["O", 0.5665, 0.9873, 0.5739], ["O", 0.5601, 0.1885, 0.5056], ["Mg", 0.0564, 0.1407, 0.8711], ["O", 0.7508, 0.3655, 0.4312], ["O", 0.1095, 0.7717, 0.1301], ["B", 0.051, 0.0381, 0.1099], ["Mg", 0.189, 0.8795, 0.2658], ["O", 0.9021, 0.814, 0.1192], ["B", 0.2882, 0.0356, 0.7829], ["Mg", 0.2459, 0.1608, 0.1839], ["Mg", 0.3111, 0.2627, 0.9098], ["B", 0.9783, 0.6454, 0.8106], ["B", 0.3315, 0.8678, 0.6355], ["O", 0.4257, 0.9746, 0.0547], ["O", 0.5693, 0.2545, 0.215], ["Mg", 0.5253, 0.8487, 0.1291], ["O", 0.3788, 0.7326, 0.0268], ["B", 0.1207, 0.3743, 0.2337], ["B", 0.3757, 0.6864, 0.1303], ["B", 0.4138, 0.0425, 0.9629], ["B", 0.0427, 0.7284, 0.3711], ["O", 0.0407, 0.0497, 0.4608], ["O", 0.1423, 0.4634, 0.3107], ["Mg", 0.375, 0.8162, 0.8822], ["O", 0.7107, 0.6346, 0.8924], ["O", 0.9178, 0.69, 0.7058], ["O", 0.3135, 0.5806, 0.1419], ["B", 0.0978, 0.2872, 0.6369], ["O", 0.5489, 0.6271, 0.4831], ["O", 0.0321, 0.8729, 0.5726], ["Mg", 0.8245, 0.9705, 0.0914], ["O", 0.8953, 0.231, 0.3601], ["O", 0.4428, 0.1363, 0.6651], ["O", 0.0619, 0.3204, 0.5302], ["O", 0.1958, 0.5785, 0.5247], ["Mg", 0.8263, 0.7053, 0.3573], ["B", 0.4643, 0.437, 0.7858], ["Mg", 0.7267, 0.9888, 0.508], ["Mg", 0.4812, 0.6527, 0.7454], ["O", 0.6893, 0.2249, 0.7592], ["O", 0.9612, 0.7314, 0.903], ["Mg", 0.5372, 0.167, 0.8109], ["Mg", 0.0718, 0.6822, 0.601], ["Mg", 0.1853, 0.4043, 0.4617], ["O", 0.0402, 0.1942, 0.6837], ["O", 0.6248, 0.0129, 0.8408], ["O", 0.9827, 0.6868, 0.2603], ["O", 0.3067, 0.8255, 0.5316], ["O", 0.4472, 0.1584, 0.9637], ["O", 0.1388, 0.028, 0.1937], ["Mg", 0.4112, 0.7778, 0.4025], ["B", 0.5205, 0.1008, 0.5795], ["Mg", 0.5981, 0.8781, 0.7146], ["O", 0.2232, 0.4272, 0.9441], ["O", 0.5547, 0.4551, 0.131], ["O", 0.4277, 0.3231, 0.7993], ["O", 0.3496, 0.3473, 0.484], ["Mg", 0.1101, 0.4441, 0.8167], ["O", 0.8207, 0.5231, 0.0815], ["Mg", 0.9453, 0.1936, 0.5191], ["O", 0.7343, 0.4136, 0.6934], ["Mg", 0.9005, 0.4172, 0.9616], ["B", 0.8, 0.4981, 0.1966], ["Mg", 0.4674, 0.2529, 0.3776], ["O", 0.1129, 0.631, 0.7692], ["Mg", 0.7989, 0.0717, 0.7274], ["Mg", 0.8193, 0.6983, 0.0161], ["O", 0.1866, 0.3476, 0.6914], ["O", 0.4169, 0.8222, 0.7048], ["B", 0.4202, 0.0036, 0.2866], ["O", 0.0472, 0.8616, 0.3657], ["O", 0.2161, 0.2454, 0.0458], ["O", 0.0453, 0.3165, 0.938], ["O", 0.4597, 0.4858, 0.6782], ["O", 0.384, 0.1243, 0.2768], ["O", 0.1965, 0.8041, 0.86], ["O", 0.7965, 0.8604, 0.4226], ["O", 0.9434, 0.0714, 0.1521], ["Mg", 0.3433, 0.5499, 0.9648], ["O", 0.7846, 0.9087, 0.9313], ["B", 0.6299, 0.7224, 0.9341], ["B", 0.9958, 0.7637, 0.1691], ["B", 0.5597, 0.373, 0.2169], ["Mg", 0.7014, 0.2739, 0.5704], ["O", 0.1023, 0.4183, 0.1208], ["O", 0.1286, 0.2591, 0.265], ["O", 0.6672, 0.0308, 0.0472], ["O", 0.6451, 0.7498, 0.0483], ["O", 0.7497, 0.5829, 0.2677], ["B", 0.2082, 0.6926, 0.8153], ["Mg", 0.671, 0.5133, 0.3979], ["O", 0.258, 0.9676, 0.6857], ["B", 0.8242, 0.3261, 0.3442], ["O", 0.6319, 0.6851, 0.6665], ["O", 0.8283, 0.3848, 0.2361], ["B", 0.2357, 0.6265, 0.4272], ["O", 0.7702, 0.9004, 0.6718], ["O", 0.8026, 0.1312, 0.5715], ["O", 0.5468, 0.7706, 0.8655], ["B", 0.0359, 0.9285, 0.4676], ["Mg", 0.8807, 0.8591, 0.7978], ["O", 0.0725, 0.0131, 0.9978], ["O", 0.9597, 0.014, 0.7879], ["B", 0.643, 0.6542, 0.5535], ["O", 0.5305, 0.4239, 0.3302], ["O", 0.7524, 0.6342, 0.5087], ["Mg", 0.7751, 0.58, 0.7348], ["O", 0.3149, 0.637, 0.8176], ["O", 0.498, 0.5048, 0.8803], ["Mg", 0.3518, 0.2893, 0.644], ["Mg", 0.4215, 0.504, 0.5146], ["Mg", 0.0169, 0.1313, 0.2973], ["Mg", 0.441, 0.548, 0.2554], ["Mg", 0.0768, 0.8416, 0.9705], ["O", 0.2277, 0.1347, 0.814], ["Mg", 0.1474, 0.589, 0.197], ["O", 0.9794, 0.6817, 0.4595], ["B", 0.7254, 0.3392, 0.7853], ["O", 0.9484, 0.5256, 0.8356], ["O", 0.7477, 0.3732, 0.8974], ["Mg", 0.8543, 0.7861, 0.565], ["B", 0.1457, 0.3475, 0.0169], ["O", 0.5326, 0.9735, 0.2556], ["O", 0.1699, 0.6968, 0.3516], ["O", 0.3708, 0.9902, 0.8605], ["Mg", 0.0764, 0.0175, 0.662], ["O", 0.343, 0.9184, 0.3177], ["Mg", 0.6445, 0.4875, 0.9859]]}, "run_times": ["r²SCAN and HSE06 on the channel's crystal in our DFT code (4 atoms): 11 s on 16 vCPUs (Intel Xeon).", "melt, quench and vibrations of the glass with PET-MAD, 6 runs (132 atoms): 3,853 to 4,611 s each on 4 vCPUs (AMD EPYC).", "r²SCAN relaxation of the glass in our DFT code, 6 runs (132 atoms): 146 to 517 s each on 16 vCPUs (AMD EPYC, Intel Xeon).", "levels of the glass in our DFT code, once with HSE06 and twice with dielectric-dependent PBE0, 6 runs (132 atoms): 343 to 592 s each on 16 vCPUs (Intel Xeon).", "melt and quench of the insulator on the channel with PET-MAD, 10 runs (320 atoms): 1,095 to 2,687 s each on 16 vCPUs (AMD EPYC, Intel Xeon).", "r²SCAN relaxation of the stack in our DFT code, 10 runs (410 atoms): 378 to 1,210 s each on 16 vCPUs (AMD EPYC, Intel Xeon)."]}